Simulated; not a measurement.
{"formula": "TiNbMo4", "space_group": "Cmmm", "property": "relaxed structure and formation energy", "method": {"name": "r²SCAN", "program": "dft", "known_error": "On alloys and other crystals with few anions or none in our tests, it missed measured formation enthalpies by 0.05 eV per atom and volumes by 1.5% on average. Its competing phases and elements may have used any of our builds. Put on one zero, their energies agreed within 0.13 meV per atom in nine of ten, but about one magnetic run in fifty ended in another state."}, "notes": ["A learned potential took the relaxation's first steps, and DFT finished it. No distortion of lower symmetry was looked for, except any that an order of spins or orbitals brings, so the crystal may be unstable against one.", "The hull is built from a list of measured and predicted phases of these elements, in the same method. Most of those were relaxed by a learned potential and then loosely by DFT, which in a few left the potential's cell as it was.", "In our tests the cohesive energies of 22 transition metals missed by 0.4 eV per atom on average, and a compound carries its elements' errors in proportion.", "The states at the Fermi level are averaged over about 0.1 eV.", "A label such as Mo1 counts that element's sites, in the structure's order.", "The formation energy is relative to ω-Ti (lower in r²SCAN than its usual form), bcc Nb and bcc Mo.", "Our list of phases has no other structure of this formula, so none was compared."], "structure": {"cell": {"a": 4.473, "b": 9.609, "c": 4.469}, "sites": [["Ti", "2a", 0, 0, 0], ["Nb", "2c", 0.5, 0, 0.5], ["Mo", "4i", 0, 0.3268, 0], ["Mo", "4j", 0, 0.171, 0.5]], "relaxed_in": "r²SCAN", "before_relaxation": {"source": "a calculated one from the Alexandria database", "space_group": "Cmmm", "cell": {"a": 4.495, "b": 9.661, "c": 4.479}, "sites": [["Ti", "2a", 0, 0, 0], ["Nb", "2c", 0.5, 0, 0.5], ["Mo", "4i", 0, 0.3274, 0], ["Mo", "4j", 0, 0.1704, 0.5]]}}, "values": {"formation_energy_eV_per_atom": -0.144, "energy_above_hull_meV_per_atom": 0, "cohesive_energy_eV_per_atom": 5.75, "band_gap_eV": 0.0, "states_at_fermi_level_per_eV_per_atom": 0.54, "unenhanced_sommerfeld_coefficient_mJ_per_K2_per_mol_of_atoms": 1.28, "density_g_per_cm3": 9.07, "volume_Å3_per_atom": 16.01, "magnetic_order": "none", "dimensions_of_bonding": 3, "is_polar": false, "nearest_neighbours_Å": {"Mo–Mo": 2.68, "Ti–Mo": 2.77, "Nb–Mo": 2.78}, "neighbours": {"Ti": "10 Mo (4 at 2.77, 4 at 2.79 and 2 at 3.14 Å) and 4 Nb at 3.16 Å", "Nb": "10 Mo (4 at 2.78, 4 at 2.79 and 2 at 3.16 Å) and 4 Ti at 3.16 Å", "Mo1": "9 Mo (4 at 2.68 to 2.69 and 5 at 3.16 to 3.33 Å), 2 Nb at 2.79 Å and 3 Ti (2 at 2.79 and 1 at 3.14 Å)", "Mo2": "9 Mo (4 at 2.69 to 2.70 and 5 at 3.16 to 3.29 Å), 2 Ti at 2.77 Å and 3 Nb (2 at 2.78 and 1 at 3.16 Å)"}, "lowest_mixture_of_other_formulas": [{"formula": "Nb4Mo5", "space_group": "P-3m1", "share_of_atoms": 0.375, "formation_energy_eV_per_atom": -0.133, "structure_is_by_analogy": true}, {"formula": "TiMo2", "space_group": "I4/mmm", "share_of_atoms": 0.312, "formation_energy_eV_per_atom": -0.147, "structure_is_from": "OQMD"}, {"formula": "TiMo4", "space_group": "R-3m", "share_of_atoms": 0.312, "formation_energy_eV_per_atom": -0.137, "structure_is_from": "OQMD"}], "energy_above_that_mixture_meV_per_atom": -5}, "notes_on_the_results": {"notes": ["The relaxed crystal is itself among the listed phases, one from Alexandria.", "No lower state came from starting with parallel or opposed spins."]}, "run_times": {"relaxation_and_ground_state": ["The learned potential PET-MAD, first guess at the structure, which DFT may not use (6 atoms): 14 s on 4 vCPUs (AMD EPYC).", "r²SCAN single point, 9 runs: from 7 s (6 atoms, 384 k-points, light settings) to 26 s (12 atoms, 160 k-points, spin-polarised, light settings) on 4 vCPUs (AMD EPYC), summing to 2.0 min.", "r²SCAN single point, 2 runs (12 atoms, 192 k-points, spin-polarised, light settings): 10 s each on 16 vCPUs (AMD EPYC).", "r²SCAN relaxation (6 atoms, 420 k-points, 6 steps): 17 s on 4 vCPUs (AMD EPYC).", "r²SCAN relaxation (6 atoms, 900 k-points, 5 steps): 12 s on 16 vCPUs (AMD EPYC).", "r²SCAN single point with band energies (6 atoms, 504 k-points, bands at 370 k-points): 9 s on 16 vCPUs (AMD EPYC).", "Together these used 21 vCPU-minutes."]}}